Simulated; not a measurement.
{"material": "amorphous Ge₂₂As₁₉Se₃₁Te₂₈", "nominal_atomic_percent": {"As": 19.0, "Ge": 22.0, "Se": 31.0, "Te": 28.0}, "how_its_cells_were_made": "A learned potential (a NEP) cooled 6 melts of about 100 atoms (starting temperature 1200 K) at 0.7 K/ps, under 0.3 GPa, and another, PET-MAD, annealed them. VASP, in r²SCAN+rVV10 without spin, then relaxed each glass's atoms and volume at 0 K. The melts were cooled under a load, which was chosen to bring six trial glasses near their measured densities. So fast a quench leaves more disorder than a real glass has, and the composition may really crystallise or unmix.", "cell": "Number 1 of 6. One cell's values scatter about the glass's.", "atoms_in_the_cell": {"As": 18, "Ge": 21, "Se": 30, "Te": 27}, "structure": {"method": "A learned potential's quench, last relaxed in r²SCAN+rVV10 by our DFT code.", "cubic_cell_side_angstrom": 14.54, "positions_angstrom": {"As": [[2.15, 12.37, 14.08], [3.14, 12.77, 11.88], [12.76, 10.0, 3.45], [5.1, 9.34, 12.34], [6.44, 2.19, 6.81], [9.67, 3.9, 14.19], [0.89, 0.18, 4.63], [5.54, 4.24, 9.35], [6.27, 2.28, 10.75], [7.17, 5.91, 0.47], [8.22, 4.03, 1.69], [13.01, 13.02, 6.31], [4.51, 5.85, 3.68], [3.83, 9.3, 14.49], [5.06, 1.96, 3.74], [6.74, 4.68, 12.8], [0.56, 12.27, 5.21], [6.73, 0.56, 4.97]], "Ge": [[8.68, 8.16, 12.25], [0.32, 10.75, 8.18], [1.21, 4.42, 6.87], [7.42, 0.17, 1.02], [12.93, 3.16, 13.28], [9.8, 1.46, 13.93], [0.49, 7.25, 9.44], [10.31, 11.24, 11.21], [4.9, 5.39, 1.26], [1.04, 0.82, 12.77], [6.38, 2.3, 1.68], [12.43, 5.65, 7.12], [3.86, 9.4, 4.63], [9.87, 3.33, 5.89], [4.8, 12.91, 3.4], [3.61, 2.74, 8.99], [10.68, 9.95, 0.2], [10.38, 9.32, 3.79], [8.3, 1.13, 8.04], [2.07, 6.4, 3.62], [11.95, 6.02, 4.69]], "Se": [[8.55, 9.76, 10.51], [1.7, 8.43, 4.78], [11.81, 3.75, 0.77], [0.72, 4.66, 4.55], [1.55, 9.35, 9.69], [0.58, 2.73, 14.11], [7.62, 3.64, 5.19], [13.67, 0.81, 6.11], [5.26, 13.32, 5.67], [2.12, 6.32, 7.94], [8.59, 2.24, 10.14], [3.78, 0.32, 2.5], [12.88, 10.21, 1.07], [2.77, 2.66, 6.78], [10.24, 1.12, 6.66], [7.76, 0.41, 13.18], [1.88, 3.29, 10.51], [4.51, 3.19, 0.41], [13.39, 9.96, 6.61], [6.96, 8.83, 13.79], [11.36, 3.76, 4.1], [1.96, 12.18, 7.2], [14.53, 13.36, 13.53], [9.96, 7.33, 5.01], [13.7, 3.77, 7.81], [10.86, 8.1, 13.22], [5.36, 8.07, 3.3], [3.14, 11.23, 3.26], [12.92, 7.14, 2.86], [9.14, 9.16, 1.78]], "Te": [[9.88, 0.55, 1.82], [6.86, 8.1, 7.22], [7.86, 13.17, 8.52], [0.69, 6.58, 1.4], [8.96, 11.12, 5.05], [4.71, 9.77, 7.1], [4.56, 5.51, 11.48], [14.01, 14.1, 2.51], [4.95, 0.48, 9.19], [0.37, 6.36, 11.91], [1.49, 9.89, 13.51], [11.96, 12.71, 3.86], [10.62, 12.87, 9.19], [5.45, 11.93, 12.75], [13.77, 12.33, 10.01], [12.7, 10.18, 11.44], [9.72, 12.09, 13.61], [8.99, 9.86, 7.48], [12.52, 7.52, 8.89], [3.17, 6.68, 14.33], [10.06, 4.98, 7.86], [6.94, 12.36, 2.02], [0.44, 1.2, 10.26], [11.76, 1.05, 12.27], [12.58, 4.98, 11.43], [3.62, 0.6, 12.91], [8.44, 5.85, 11.15]]}}, "density": {"method": "The volume that VASP's r²SCAN+rVV10 gave after the learned potential's quench.", "known_error": "It was about 4% under the measured density in 32 chalcogenide glasses and films.", "g_per_cm3": 4.69}, "thermal_conductivity": {"method": "Calculated by the harmonic theory of Allen and Feldman, in r²SCAN+rVV10 without spin, by our plane-wave PAW DFT code. That relaxed the cell's atoms again at its volume, to 0.003 eV/Å, and found its force constants by perturbation theory, at 300 eV and Γ. They were interpolated to 4×4×4 wavevectors, with the long-ranged forces of the Born charges. A mode's diffusivity sums its couplings to the others by the heat flux, and we gave that sum's delta function a Gaussian's standard deviation of 0.39 meV, which is four spacings of the lower half of the modes. The modes have Bose–Einstein statistics, and the structure is frozen at every temperature. Anharmonicity, the long free paths of sound waves, any electrons' heat and a film's interfaces are left out.", "known_error": "It usually reads low, and it failed its check on changes. For about 35 chalcogenide glasses and films at room temperature, it gave a median of about 0.75 of the measured value, and 0.6 to 1.15 for eight in ten. Most bulk selenides read about 0.7, as did Ge₂Sb₂Te₅, the best-measured film, while one laboratory's films and two Te-rich glasses mostly read high. It followed the changes among bulk Ge–Ga–Se glasses, but among like tellurides it did worse than assuming none. Other temperatures are unchecked, and many such glasses soften or crystallise below 600 K.", "at_300_k_w_per_m_k": 0.129, "along_x_y_and_z_at_300_k_w_per_m_k": [0.123, 0.133, 0.13], "by_temperature_w_per_m_k": {"100 K": 0.119, "150 K": 0.124, "200 K": 0.127, "250 K": 0.128, "300 K": 0.129, "400 K": 0.129, "500 K": 0.13, "600 K": 0.13}}, "dielectric_response": {"method": "Perturbation theory in r²SCAN+rVV10 by our DFT code, on one shifted k-point, with the ions' part from the harmonic modes at Γ. One soft mode can dominate that part in a cell.", "known_error": "These weren't checked against measurements, and defect levels in a quenched cell's gap can inflate them. In 99 chalcogenide cells the electronic constant was a median 6% above that of a method in VASP, and the static one 9%.", "electronic_dielectric_constant": 9.24, "static_dielectric_constant": 13.9, "mean_born_charges_e": {"As": 0.64, "Ge": 2.26, "Se": -1.53, "Te": -0.48}}, "run_times": ["r²SCAN+rVV10 relaxation, perturbation theory with a field and Allen–Feldman sums in our DFT code (96 atoms): 953 s on 16 vCPUs (AMD EPYC)."]}